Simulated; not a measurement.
{"formula": "Li2AgSn", "space_group": "F-43m", "property": "relaxed structure and formation energy", "method": {"name": "r²SCAN", "program": "dft", "known_error": "On alloys and other crystals with few anions or none in our tests, it missed measured formation enthalpies by 0.05 eV per atom and volumes by 1.5% on average. Its competing phases and elements may have used one too. Put on one zero, their energies agreed within 0.13 meV per atom in nine of ten, but about one magnetic run in fifty ended in another state."}, "notes": ["A learned potential took the relaxation's first steps, and DFT finished it. No distortion of lower symmetry was looked for, except any that an order of spins or orbitals brings, so the crystal may be unstable against one.", "The values with spin–orbit coupling rest on a further run, with no atom moved. All the others leave it out.", "The hull is built from a list of measured and predicted phases of these elements, in the same method. Most of those were relaxed by a learned potential and then loosely by DFT, which in a few left the potential's cell as it was.", "In our tests the cohesive energies of 22 transition metals missed by 0.4 eV per atom on average, and a compound carries its elements' errors in proportion.", "The states at the Fermi level are averaged over about 0.1 eV.", "A label such as Li1 counts that element's sites, in the structure's order.", "The formation energy is relative to bcc Li, fcc Ag and grey Sn.", "r²SCAN puts grey tin, the reference for Sn, about 0.1 eV per atom too far below white tin, the metal (against the real difference in Mehl et al., arXiv:2010.07168). So a metal's formation energy can be about 0.1 eV too high for each Sn atom, as our fit to measured intermetallics also finds, with a wide scatter. That changes its energy above the hull only where elemental Sn is a competing phase."], "caution": "Some of these results are doubtful; see the notes after them.", "values": {"formation_energy_eV_per_atom": -0.373, "energy_above_hull_meV_per_atom": 0, "cohesive_energy_eV_per_atom": 2.69, "band_gap_eV": 0.0, "states_at_fermi_level_per_eV_per_atom": 0.26, "unenhanced_sommerfeld_coefficient_mJ_per_K2_per_mol_of_atoms": 0.61, "density_g_per_cm3": 5.7, "volume_Å3_per_atom": 17.5, "magnetic_order": "none", "formation_energy_with_spin_orbit_eV_per_atom": -0.374, "band_gap_with_spin_orbit_eV": 0.0, "states_at_fermi_level_with_spin_orbit_per_eV_per_atom": 0.26, "dimensions_of_bonding": 3, "is_polar": false, "nearest_neighbours_Å": {"Li–Ag": 2.83, "Li–Li": 2.83, "Li–Sn": 2.83}, "neighbours": {"Li1": "4 Li at 2.83 Å, 4 Sn at 2.83 Å and 6 Ag at 3.27 Å", "Li2": "4 Ag at 2.83 Å, 4 Li at 2.83 Å and 6 Sn at 3.27 Å", "Ag": "10 Li (4 at 2.83 and 6 at 3.27 Å) and 4 Sn at 2.83 Å", "Sn": "10 Li (4 at 2.83 and 6 at 3.27 Å) and 4 Ag at 2.83 Å"}, "lowest_mixture_of_other_formulas": [{"formula": "Li5Ag2Sn2", "space_group": "P-3m1", "share_of_atoms": 0.562, "formation_energy_eV_per_atom": -0.366, "structure_is_by_analogy": true}, {"formula": "Li3Ag2Sn2", "space_group": "R-3m", "share_of_atoms": 0.438, "formation_energy_eV_per_atom": -0.318, "structure_is_from": "Alexandria"}], "energy_above_that_mixture_meV_per_atom": -28}, "measured": ["Measured at an unlisted temperature: a = 6.552 Å (Zeitschrift für Metallkunde 59, 47, 1968; COD 1509448). The relaxed volume is 0.4% smaller.", "Measured: volume 17.58 Å³/atom (diffraction)."], "structure": {"cell": {"a": 6.543}, "sites": [["Li", "4a", 0, 0, 0], ["Li", "4c", 0.25, 0.25, 0.25], ["Ag", "4b", 0.5, 0.5, 0.5], ["Sn", "4d", 0.75, 0.75, 0.75]], "relaxed_in": "r²SCAN", "before_relaxation": {"source": "a measured one from the Crystallography Open Database", "space_group": "F-43m", "cell": {"a": 6.552}, "sites": [["Li", "4a", 0, 0, 0], ["Li", "4c", 0.25, 0.25, 0.25], ["Ag", "4b", 0.5, 0.5, 0.5], ["Sn", "4d", 0.75, 0.75, 0.75]]}}, "notes_on_the_results": {"notes": ["Another structure of this formula, one built by analogy with a form of Li₂AgGe, in space group R-3m, lies 2 meV per atom above the crystal, which counts as a tie, and has nearly the same volume.", "The relaxed crystal is itself among the listed phases, one from the Materials Project, and the Materials Project or the COD lists a sample in its space group.", "No moments survive from a start with parallel spins."]}, "run_times": {"relaxation_and_ground_state": ["r²SCAN single point, 3 runs (4 atoms): from 3 s (5×5×5 k-mesh, spin-polarised) to 4 s (8×8×8 k-mesh, spin-polarised, light settings) on 4 vCPUs, summing to 10 s.", "r²SCAN relaxation, 2 runs (4 atoms): 3 s (8×8×8 k-mesh, 2 steps) and 15 s (15×15×15 k-mesh, 4 steps) on 4 vCPUs.", "r²SCAN single point with band energies (4 atoms, 9×9×9 k-mesh, bands at 108 k-points): 7 s on 4 vCPUs (Intel Xeon 6975P-C).", "r²SCAN single point with density of states (4 atoms, 2,000 k-points): 8 s on 4 vCPUs (Intel Xeon 6975P-C).", "r²SCAN+SOC single point with density of states (4 atoms, 2,000 k-points): 41 s on 4 vCPUs (Intel Xeon Platinum 8259CL).", "Together these used 5.6 vCPU-minutes."]}}